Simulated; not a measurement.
{"material": "amorphous B₀.₆Y₀.₄O₀.₉₁N₀.₃₉ on 4H-SiC", "family": "amorphous insulators on GaN and silicon carbide", "design": {"channel": "4H-SiC", "host": "B", "guest": "Y", "share": 0.4, "nitrogen": 0.3}, "what": "one cell of amorphous B₀.₆Y₀.₄O₀.₉₁N₀.₃₉", "formula": "Y21B31N20O48", "method": "Quenched from the melt with the learned potential PET-MAD, which also gave the vibrations, and relaxed with its cell in r²SCAN (our DFT code). The gap with vibrations is from one snapshot, so its difference from the gap at rest is noisy. A gap is at Γ. It passes over one filled level for every 20 anions, and up to as many empty ones that are spread over fewer than ten atoms. The optical permittivity is from r²SCAN in VASP.", "check_against_measurements": {"summary": "Barriers for holes were compared with 18 photoemission values from three groups, mostly of simple oxides on GaN. A change of insulator within one group's values was 0.63 eV off, against 1.03 eV for predicting no change, but among the metal oxides alone it was hardly better than predicting no change. Barriers for electrons failed the same check (1.6 eV off, no better than no change), and oxynitrides, the interface's own dipole and the other properties are unchecked.", "properties": {"barrier for holes": {"bar": "missed, with an error in a change of 0.63 eV, where 0.5 was allowed and predicting no change gives 1.03", "least_change_taken_as_resolved": "0.65 eV"}}, "failed": {"barrier for electrons": "an error in a change of 1.63 eV, against a bar of 0.50 and 1.60 for predicting no change"}}, "known_limit": "Against 12 measured cases on GaN and SiC, ten of this method's conduction edges were within about 0.8 eV, as often high as low. MgO's was about 3 eV too low, and that of an oxide of Al and Ti 1.5 eV too high. So a change in the barrier for electrons between insulators was no better than predicting none.", "caveats": ["By our own rule, a cell is partly crystallised if its cations' strongest Bragg peak is over half a perfect crystal's. Glassy ones have 0.15 to 0.4 of it, and some lie between.", "The hybrid's gaps of these glasses can miss those of real films by about 2 eV either way. Silica's is 9.9 eV against a measured 8.9 (Afanas'ev and Stesmans, 2000), and MgO's barriers on GaN are 2.3 eV for holes and 0.1 for electrons, against a measured 1.2 and 2.8 (Supardan and colleagues, 2019)."], "quench_ps": 14.7, "partly_crystallised": false, "density_g_cm3": 3.424, "optical_permittivity_zz": 3.239, "gap_ev": {"r2scan": 3.864, "hse06": 4.794, "dielectric_dependent_pbe0": 6.034, "dielectric_dependent_pbe0_with_vibrations": 5.79}, "cations": {"B": {"anions_around": 2.903, "median_bond_angstrom": 1.397}, "Y": {"anions_around": 6.619, "median_bond_angstrom": 2.337}}, "largest_force_left_ev_angstrom": 0.042, "structure_from_learned_potential": {"lattice_angstrom": [[11.662, 0.0, 0.0], [0.0, 11.662, 0.0], [0.0, 0.0, 11.662]], "sites_fractional": [["O", 0.9846, 0.2885, 0.1697], ["O", 0.2307, 0.8015, 0.2425], ["O", 0.3442, 0.5598, 0.2773], ["O", 0.8932, 0.0645, 0.3076], ["B", 0.1669, 0.0624, 0.1263], ["O", 0.789, 0.4939, 0.0771], ["B", 0.5629, 0.085, 0.0021], ["O", 0.1004, 0.0597, 0.866], ["B", 0.7984, 0.3527, 0.7408], ["N", 0.9046, 0.3885, 0.6858], ["O", 0.2496, 0.1217, 0.0735], ["O", 0.601, 0.6357, 0.4536], ["B", 0.4937, 0.8742, 0.3912], ["N", 0.2717, 0.8894, 0.987], ["B", 0.6426, 0.5929, 0.3504], ["O", 0.8226, 0.2567, 0.4775], ["B", 0.8792, 0.8958, 0.5059], ["B", 0.6194, 0.3035, 0.6411], ["B", 0.2908, 0.0759, 0.5062], ["B", 0.3824, 0.8599, 0.0274], ["Y", 0.4572, 0.7984, 0.7854], ["Y", 0.197, 0.6954, 0.6497], ["Y", 0.9958, 0.5401, 0.7919], ["B", 0.005, 0.4679, 0.3928], ["O", 0.2616, 0.7295, 0.8517], ["B", 0.0298, 0.3296, 0.2685], ["Y", 0.5113, 0.05, 0.6094], ["O", 0.9922, 0.7032, 0.1609], ["B", 0.2181, 0.1124, 0.3217], ["O", 0.8118, 0.9656, 0.0472], ["O", 0.4845, 0.8692, 0.9704], ["B", 0.6828, 0.9904, 0.448], ["N", 0.8624, 0.8369, 0.6118], ["N", 0.7812, 0.9155, 0.4258], ["Y", 0.9925, 0.4602, 0.0694], ["O", 0.557, 0.2185, 0.6942], ["Y", 0.9996, 0.9107, 0.7344], ["B", 0.4472, 0.5699, 0.9631], ["N", 0.4098, 0.8142, 0.3459], ["N", 0.9787, 0.9357, 0.4489], ["O", 0.3952, 0.7027, 0.6332], ["O", 0.8082, 0.2783, 0.8326], ["Y", 0.6245, 0.2528, 0.8682], ["B", 0.1993, 0.8175, 0.9227], ["N", 0.3256, 0.5474, 0.9494], ["O", 0.9438, 0.1435, 0.9577], ["O", 0.2192, 0.688, 0.4644], ["N", 0.6224, 0.8828, 0.7084], ["O", 0.0683, 0.2664, 0.3579], ["O", 0.181, 0.888, 0.645], ["N", 0.1882, 0.0877, 0.4409], ["B", 0.2568, 0.4897, 0.04], ["Y", 0.574, 0.7163, 0.0743], ["O", 0.8136, 0.6354, 0.6039], ["O", 0.4071, 0.8132, 0.1389], ["O", 0.0305, 0.732, 0.3539], ["O", 0.9094, 0.8655, 0.2505], ["O", 0.752, 0.6951, 0.033], ["N", 0.5717, 0.9247, 0.454], ["Y", 0.9864, 0.2174, 0.783], ["Y", 0.3986, 0.6407, 0.4562], ["B", 0.8135, 0.5928, 0.0148], ["Y", 0.7721, 0.4588, 0.5321], ["N", 0.6631, 0.0707, 0.9338], ["Y", 0.8721, 0.1282, 0.1398], ["Y", 0.6882, 0.7792, 0.5507], ["B", 0.2896, 0.938, 0.6481], ["O", 0.1626, 0.549, 0.0808], ["O", 0.3524, 0.4329, 0.4301], ["N", 0.0083, 0.6989, 0.6816], ["O", 0.7103, 0.4959, 0.3531], ["N", 0.8035, 0.9217, 0.8459], ["N", 0.976, 0.4632, 0.5011], ["O", 0.0768, 0.3025, 0.598], ["Y", 0.3828, 0.2493, 0.1315], ["O", 0.2808, 0.3839, 0.0775], ["B", 0.9886, 0.3813, 0.5936], ["B", 0.1702, 0.324, 0.884], ["B", 0.9004, 0.7167, 0.6307], ["B", 0.0382, 0.078, 0.9633], ["O", 0.3284, 0.9631, 0.5309], ["N", 0.3643, 0.9678, 0.7355], ["O", 0.0832, 0.8232, 0.9069], ["B", 0.628, 0.2104, 0.1251], ["Y", 0.2958, 0.067, 0.889], ["N", 0.0343, 0.4594, 0.2815], ["B", 0.9725, 0.7663, 0.2591], ["O", 0.1904, 0.5555, 0.7848], ["B", 0.7168, 0.9019, 0.7704], ["O", 0.6087, 0.6321, 0.2457], ["O", 0.0636, 0.0337, 0.0732], ["O", 0.7214, 0.24, 0.1834], ["B", 0.3452, 0.8105, 0.2409], ["Y", 0.9188, 0.7968, 0.0149], ["O", 0.5753, 0.2963, 0.0585], ["B", 0.7151, 0.2137, 0.4891], ["O", 0.9692, 0.0824, 0.6595], ["N", 0.6841, 0.3867, 0.7058], ["Y", 0.1606, 0.6251, 0.2587], ["O", 0.5707, 0.1038, 0.1254], ["O", 0.5128, 0.5336, 0.0545], ["Y", 0.6342, 0.4428, 0.1775], ["O", 0.1692, 0.0378, 0.2429], ["B", 0.7589, 0.9895, 0.9446], ["O", 0.4573, 0.3845, 0.256], ["Y", 0.2323, 0.2924, 0.4664], ["O", 0.5009, 0.6524, 0.8983], ["B", 0.3846, 0.455, 0.3154], ["N", 0.6689, 0.1027, 0.4872], ["B", 0.8939, 0.9486, 0.3443], ["B", 0.2578, 0.6069, 0.8639], ["O", 0.465, 0.1312, 0.954], ["O", 0.2898, 0.2008, 0.2962], ["O", 0.3555, 0.1636, 0.5456], ["Y", 0.1565, 0.87, 0.4148], ["O", 0.6333, 0.3052, 0.5222], ["N", 0.9152, 0.5991, 0.9477], ["N", 0.07, 0.3747, 0.9019], ["O", 0.2511, 0.2579, 0.8512], ["Y", 0.9777, 0.1326, 0.4748]]}, "structure_after_r2scan": {"lattice_angstrom": [[11.44, 0.208, 0.099], [0.208, 11.63, -0.183], [0.099, -0.183, 11.855]], "sites_fractional": [["O", 0.9874, 0.2887, 0.1679], ["O", 0.2274, 0.7936, 0.2434], ["O", 0.3531, 0.5587, 0.2817], ["O", 0.8869, 0.0621, 0.3089], ["B", 0.1651, 0.0668, 0.1205], ["O", 0.7926, 0.499, 0.0772], ["B", 0.565, 0.0906, 0.9992], ["O", 0.0982, 0.063, 0.8638], ["B", 0.7913, 0.3592, 0.7391], ["N", 0.9009, 0.3902, 0.6846], ["O", 0.2462, 0.1289, 0.0705], ["O", 0.6071, 0.6333, 0.4554], ["B", 0.4874, 0.8746, 0.3949], ["N", 0.2671, 0.8917, 0.9925], ["B", 0.6487, 0.5919, 0.3499], ["O", 0.8138, 0.2564, 0.4774], ["B", 0.8809, 0.8931, 0.5011], ["B", 0.6095, 0.3075, 0.6402], ["B", 0.2859, 0.0703, 0.5046], ["B", 0.3803, 0.8682, 0.0325], ["Y", 0.4614, 0.7978, 0.7897], ["Y", 0.1992, 0.6929, 0.6573], ["Y", 0.9961, 0.5384, 0.7934], ["B", 0.0087, 0.4634, 0.3957], ["O", 0.266, 0.7298, 0.8549], ["B", 0.0318, 0.3248, 0.2678], ["Y", 0.5059, 0.0515, 0.6128], ["O", 0.9935, 0.6912, 0.1619], ["B", 0.2176, 0.1074, 0.3152], ["O", 0.8132, 0.9698, 0.045], ["O", 0.4841, 0.8763, 0.9753], ["B", 0.6784, 0.9896, 0.4468], ["N", 0.867, 0.8343, 0.6033], ["N", 0.7794, 0.9123, 0.4237], ["Y", 0.9958, 0.4591, 0.0693], ["O", 0.5506, 0.2218, 0.6934], ["Y", 0.9925, 0.9109, 0.7363], ["B", 0.454, 0.5756, 0.9664], ["N", 0.4023, 0.8158, 0.349], ["N", 0.9792, 0.9343, 0.444], ["O", 0.4021, 0.7017, 0.6364], ["O", 0.8016, 0.2891, 0.831], ["Y", 0.6173, 0.257, 0.8653], ["B", 0.1984, 0.8205, 0.9257], ["N", 0.3334, 0.5488, 0.9484], ["O", 0.9333, 0.1485, 0.9557], ["O", 0.22, 0.6859, 0.474], ["N", 0.6227, 0.8859, 0.7078], ["O", 0.0635, 0.2567, 0.3537], ["O", 0.1786, 0.8848, 0.6555], ["N", 0.1908, 0.0766, 0.43], ["B", 0.2684, 0.4846, 0.0336], ["Y", 0.5745, 0.7226, 0.0825], ["O", 0.8129, 0.6354, 0.6054], ["O", 0.4064, 0.8294, 0.1449], ["O", 0.0301, 0.7252, 0.3523], ["O", 0.9122, 0.862, 0.2475], ["O", 0.7544, 0.7021, 0.0402], ["N", 0.5657, 0.9249, 0.4567], ["Y", 0.9807, 0.2184, 0.7816], ["Y", 0.4023, 0.6389, 0.459], ["B", 0.8162, 0.597, 0.0177], ["Y", 0.7658, 0.4595, 0.5313], ["N", 0.666, 0.0769, 0.9291], ["Y", 0.8765, 0.1279, 0.1451], ["Y", 0.6896, 0.7809, 0.5496], ["B", 0.2863, 0.9359, 0.6549], ["O", 0.1697, 0.54, 0.0814], ["O", 0.3496, 0.4315, 0.4283], ["N", 0.0074, 0.6965, 0.6871], ["O", 0.7172, 0.4922, 0.3479], ["N", 0.8048, 0.9197, 0.8452], ["N", 0.9752, 0.4588, 0.5016], ["O", 0.0741, 0.2939, 0.5926], ["Y", 0.388, 0.2418, 0.1343], ["O", 0.3001, 0.3786, 0.0634], ["B", 0.9859, 0.3783, 0.5915], ["B", 0.1724, 0.3215, 0.876], ["B", 0.902, 0.7142, 0.6297], ["B", 0.0323, 0.0839, 0.9597], ["O", 0.3209, 0.9599, 0.5397], ["N", 0.3634, 0.9657, 0.7391], ["O", 0.0806, 0.8264, 0.9083], ["B", 0.6325, 0.2164, 0.1206], ["Y", 0.2957, 0.0692, 0.8904], ["N", 0.0439, 0.4533, 0.2865], ["B", 0.9739, 0.7589, 0.2585], ["O", 0.1956, 0.5551, 0.7889], ["B", 0.7162, 0.9036, 0.7714], ["O", 0.6123, 0.6356, 0.2505], ["O", 0.0603, 0.0414, 0.0673], ["O", 0.7224, 0.246, 0.1836], ["B", 0.342, 0.8132, 0.2436], ["Y", 0.9234, 0.7977, 0.023], ["O", 0.5814, 0.3007, 0.0539], ["B", 0.7048, 0.2145, 0.4883], ["O", 0.9637, 0.0814, 0.6581], ["N", 0.676, 0.3901, 0.7012], ["Y", 0.1649, 0.6156, 0.2564], ["O", 0.5743, 0.1111, 0.1212], ["O", 0.517, 0.5421, 0.059], ["Y", 0.6372, 0.4453, 0.1756], ["O", 0.1674, 0.0393, 0.2326], ["B", 0.7623, 0.9931, 0.9433], ["O", 0.4629, 0.3777, 0.2568], ["Y", 0.2311, 0.2902, 0.46], ["O", 0.5088, 0.6565, 0.9048], ["B", 0.3887, 0.4511, 0.3175], ["N", 0.661, 0.1032, 0.4873], ["B", 0.893, 0.9467, 0.3433], ["B", 0.2631, 0.6074, 0.8662], ["O", 0.463, 0.1367, 0.9563], ["O", 0.2911, 0.195, 0.2948], ["O", 0.3472, 0.1601, 0.5439], ["Y", 0.1607, 0.8616, 0.4189], ["O", 0.6198, 0.3082, 0.5225], ["N", 0.9193, 0.6007, 0.9502], ["N", 0.0689, 0.373, 0.8987], ["O", 0.2559, 0.2543, 0.839], ["Y", 0.9733, 0.1309, 0.4749]]}, "run_times": ["r²SCAN and HSE06 on the channel's crystal in our DFT code (8 atoms): 8 s on 16 vCPUs (Intel Xeon).", "melt, quench and vibrations of the glass with PET-MAD, 6 runs (120 atoms): 2,911 to 3,081 s each on 4 vCPUs (AMD EPYC).", "r²SCAN relaxation of the glass in our DFT code, 6 runs (120 atoms): 282 to 682 s each on 16 vCPUs (Intel Xeon).", "levels of the glass in our DFT code, once with HSE06 and twice with dielectric-dependent PBE0, 6 runs (120 atoms): 299 to 639 s each on 16 vCPUs (Intel Xeon).", "melt and quench of the insulator on the channel with PET-MAD, 10 runs (294 atoms): 833 to 1,771 s each on 16 vCPUs (AMD EPYC, Intel Xeon).", "r²SCAN relaxation of the stack in our DFT code, 10 runs (390 atoms): 203 to 531 s each on 16 vCPUs (Intel Xeon)."]}